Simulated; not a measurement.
{"formula": "AgScV2O7", "space_group": "C2", "property": "electronic permittivity and Born charges", "method": {"name": "HSE06 perturbation theory, with the ions held, on the structure from r²SCAN", "program": "dft", "known_error": "In our tests of HSE06 on 19 crystals without moments, the electronic permittivity was typically 2% from the measured one, and at worst 35% too low."}, "notes": ["The indices and the reflectance, at normal incidence, hold well below the gap and above the vibrations, and the polarisability is by Clausius and Mossotti's relation. A single permittivity is a mean over directions, and the single index and the reflectance follow from the mean electronic permittivity. The principal indices are listed lowest first, and the birefringence is their spread.", "Tensors have x along a and y in the plane of a and b, and a Born tensor is that of the atom at its site's listed position, with a row for each direction of the field. An element's sites are numbered in the structure's order.", "The structure's stability wasn't tested in HSE06.", "The remaining notes are on the crystal's structure and ground state.", "r²SCAN puts Cu's and Ag's filled d levels too high, so such a compound's gap is typically 0.8 to 1.5 eV too narrow, and can close."], "structure": {"cell": {"a": 7.296, "b": 8.554, "c": 4.951, "beta": 103.48}, "sites": [["Ag", "2a", 0, 0, 0], ["Sc", "2a", 0, 0.6077, 0], ["V", "4c", 0.2082, 0.2661, 0.4141], ["O", "2b", 0, 0.1931, 0.5], ["O", "4c", 0.1252, 0.7846, 0.2859], ["O", "4c", 0.1613, 0.4393, 0.2528], ["O", "4c", 0.2239, 0.635, 0.8028]], "relaxed_in": "r²SCAN", "starting_structure": "a calculated one from the Open Quantum Materials Database"}, "values": {"electronic_permittivity": 4.13, "refractive_index": 2.03, "principal_refractive_indices": [2.0, 2.001, 2.096], "birefringence": 0.096, "reflectance_below_the_gap": 0.116, "electronic_polarisability_Å3_per_formula_unit": 18.3, "electronic_permittivity_tensor": [[4.07, 0, 0.15], [0, 4.0, 0], [0.15, 0, 4.32]], "born_charges_e": [{"site": "Ag", "mean": 1.28, "tensor": [[1.17, 0, 0.26], [0, 1.27, 0], [0.25, 0, 1.38]]}, {"site": "Sc", "mean": 5.02, "tensor": [[4.92, 0, 0.3], [0, 4.76, 0], [-0.08, 0, 5.39]]}, {"site": "V", "mean": 4.54, "tensor": [[4.87, 0.14, -0.05], [-0.57, 4.14, -0.01], [-0.1, -0.21, 4.62]]}, {"site": "O1", "mean": -2.36, "tensor": [[-5.19, 0, 1.26], [0, -0.83, 0], [1.38, 0, -1.06]]}, {"site": "O2", "mean": -2.17, "tensor": [[-1.82, -0.08, -1.57], [-0.07, -1.27, -0.14], [-1.42, -0.28, -3.42]]}, {"site": "O3", "mean": -2.16, "tensor": [[-1.15, 0.44, -0.32], [0.58, -3.42, 1.6], [-0.41, 1.82, -1.9]]}, {"site": "O4", "mean": -2.18, "tensor": [[-2.34, -0.73, 1.03], [-0.99, -2.05, 1.33], [1.15, 1.24, -2.15]]}]}, "ground_state": {"method": "r²SCAN", "program": "dft", "energy_above_hull_meV_per_atom": 0, "magnetic_order": "none"}, "run_times": {"this_property": ["HSE06 single point (11 atoms, 36 k-points): 13 s on 16 vCPUs (AMD EPYC).", "HSE06 DFPT permittivity and Born charges with their ground state (11 atoms, 36 k-points, further k-points of its own for the field's response): 49 s on 16 vCPUs (AMD EPYC).", "Together these used 17 vCPU-minutes."]}}